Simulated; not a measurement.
{"formula": "Ca2MnSb2", "space_group": "Cmc2_1", "property": "magnetic ordering temperature, exchange couplings and magnons", "method": {"name": "r²SCAN linear response, with a classical Monte Carlo", "program": "The DFT code and UppASD 6.0.2"}, "notes": ["These values belong to the calculated collinear order, which may well not be the real one, and another order would have others.", "The spins are turned slightly, with all the electrons free to relax, and the energy is mapped on E = −Σ J e·e over pairs of unit vectors, so a positive J favours parallel spins.", "The model leaves out anisotropy, which can hold a collinear order against a small gain.", "The Curie–Weiss temperature is much rougher than an ordering temperature, and can have the wrong sign where couplings compete.", "A coupling's neighbours are the number of such pairs that an atom of its first site has, on average.", "With the same couplings, quantum spins S would have mean-field and Curie–Weiss temperatures (S + 1)/S times as large as these classical ones.", "The values leave out spin–orbit coupling.", "The remaining notes are on the crystal's structure and ground state.", "Without a U, the gap in r²SCAN+rVV10 of a compound with moments on an open d shell can be several times too narrow.", "With spin–orbit coupling a gap in r²SCAN+rVV10 is usually too narrow, so it needn't be nearer the real one than the gap without.", "r²SCAN+rVV10 can choose the wrong magnetic order, or give one to a crystal that really has none."], "caution": "The crystal's structure or ground state is in some doubt; see the notes after the results.", "structure": {"cell": {"a": 4.572, "b": 16.886, "c": 7.425}, "sites": [["Ca", "4a", 0, 0.0237, 0], ["Ca", "4a", 0, 0.2026, 0.3206], ["Mn", "4a", 0, 0.4063, 0.1561], ["Sb", "4a", 0, 0.1707, 0.7494], ["Sb", "4a", 0, 0.434, 0.7833]], "relaxed_in": "r²SCAN+rVV10", "starting_structure": "a calculated one from the Alexandria database"}, "values": {"neel_temperature_K": null, "mean_field_temperature_K": 221, "curie_weiss_temperature_K": -286, "model_keeps_the_order": false, "magnon_bandwidth_meV": null, "mean_spins_with_what_they_induce_μB": {"Mn": 4.81}, "chief_couplings": [{"pair": "Mn–Mn", "distance_Å": 4.57, "neighbours": 2, "spins": "opposed", "J_meV": -18.6}, {"pair": "Mn–Mn", "distance_Å": 4.88, "neighbours": 2, "spins": "opposed", "J_meV": -12.4}, {"pair": "Mn–Mn", "distance_Å": 6.69, "neighbours": 4, "spins": "parallel", "J_meV": -1.3}, {"pair": "Mn–Mn", "distance_Å": 8.72, "neighbours": 4, "spins": "opposed", "J_meV": -0.43}, {"pair": "Mn–Mn", "distance_Å": 8.75, "neighbours": 4, "spins": "half opposed", "J_meV": -0.7}]}, "ground_state": {"method": "r²SCAN+rVV10", "program": "dft", "energy_above_hull_meV_per_atom": 13, "magnetic_order": "antiferromagnetic"}, "notes_on_the_results": {"notes": ["In this calculation it is an insulator.", "All of one atom's couplings add up to: Mn +57.1 meV. In such a sum each counts as positive where it favours this order. The model fades them out between 7 and 14 Å, and each sum is of the faded ones, though the chief couplings are given whole. In the model, parallel spins lie 66 meV per spin above this order, with the structure held.", "Cooling periodic samples in UppASD finds nothing that counts as another order, but minimising the model's energy in our own scripts finds a coplanar state, such as a spiral, 0.05 meV per spin below this order. That gain is 0.2% of that state's energy. In that state the Mn–Mn pairs at 8.75 Å that are parallel in this order have a mean cosine of −0.04, and the Mn–Mn pairs at 8.75 Å that are opposed in this order have a mean cosine of −0.04.", "In a classical Monte Carlo (UppASD) a sample that wasn't shaped for the lower state orders at 99 K, against 221 K in mean field. Since that state isn't the collinear order that was calculated, only the mean-field figure, which is nearly the same for both, is given as a value. In one direction the order has next to no stiffness, so the Monte Carlo's figure depends much on the shape of the sample that was simulated, and isn't given as a value.", "The response is on a k-mesh of 36 points, with a smearing of 0.05 eV.", "For Cr, Mn, Fe and Ni, r²SCAN's couplings are usually too strong (judging by Alaei et al., arXiv:2504.15764). Classical spins order too low, which partly hides that in the temperature.", "The remaining notes are on the crystal's structure and ground state.", "The crystal lies 13 meV per atom above another structure of this formula, one from our own calculations in space group Ibam."]}, "run_times": {"this_property": ["r²SCAN single point (20 atoms, 24 k-points, spin-polarised, light settings): 12 s on 16 vCPUs (Intel Xeon).", "r²SCAN single point with exchange couplings (20 atoms, 36 k-points, spin-polarised): 10 min on 16 vCPUs (Intel Xeon).", "UppASD, classical Heisenberg Monte Carlo temperature scan with the model's ground state and spin waves (4 spins and 160 couplings per cell, supercells of some thousands of spins): 1.8 min on 2 vCPUs (AMD EPYC).", "Together these used 2.9 vCPU-hours."]}}